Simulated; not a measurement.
{"formula": "La4AgIn", "space_group": "P4/mmm", "property": "electric field gradients and quadrupole couplings", "method": {"name": "r²SCAN", "program": "dft", "known_error": "In our tests on 74 crystals, none a known magnet or with a U, 83 quadrupole couplings lay typically 10% from the measured ones, but small ones can be far off, and in four salts with nearly degenerate d orbitals Fe's Mössbauer splittings were mostly 1.6 to 3 times too large."}, "notes": ["The gradients are for atoms at rest. Vzz is the tensor's principal value of largest size. A coupling is the size of eQVzz/h, for the isotope's tabulated quadrupole moment Q (Stone, IAEA, INDC(NDS)-0833, 2021). A site's number counts its element's sites in the structure's order.", "Spin–orbit coupling is left out, which can move the gradients at and beside In. In our tests it moved some heavy elements' by next to nothing, and Bi's in Bi₂Se₃ by over half.", "The gradients are those of the magnetic state, whose order, uneven filling of the orbitals or slight distortion can give a site a gradient or an asymmetry that the structure's symmetry forbids. Where it makes a site's atoms differ, the largest is given. An NQR line leaves out the hyperfine field of that order, which would split it.", "The remaining notes are on the crystal's structure and ground state.", "r²SCAN can give a metal moments that are too large, or that the real one lacks, and can choose the wrong order."], "caution": "Some of these results are doubtful; see the notes after them.", "structure": {"cell": {"a": 3.918, "c": 12.801}, "sites": [["La", "2g", 0, 0, 0.3472], ["La", "2h", 0.5, 0.5, 0.1428], ["Ag", "1a", 0, 0, 0], ["In", "1d", 0.5, 0.5, 0.5]], "relaxed_in": "r²SCAN", "starting_structure": "a calculated one from the Alexandria database"}, "values": {"sites": {"La1": {"Vzz_1e21_V_per_m2": 2.67, "asymmetry": 0.0, "isotope": "139La", "quadrupole_coupling_size_MHz": 13.3, "highest_NQR_line_MHz": 2.85}, "La2": {"Vzz_1e21_V_per_m2": 5.68, "asymmetry": 0.0, "isotope": "139La", "quadrupole_coupling_size_MHz": 28.3, "highest_NQR_line_MHz": 6.06}, "Ag": {"Vzz_1e21_V_per_m2": -4.5, "asymmetry": 0.0}, "In": {"Vzz_1e21_V_per_m2": -6.37, "asymmetry": 0.0, "Vzz_axis": "along c", "isotope": "115In", "quadrupole_coupling_size_MHz": 119, "highest_NQR_line_MHz": 19.8}}}, "ground_state": {"method": "r²SCAN", "program": "dft", "energy_above_hull_meV_per_atom": 49, "magnetic_order": "antiferromagnetic", "kind_of_order_is_decided_in_this_method": false}, "notes_on_the_results": {"notes": ["By Löwdin's projections, In's p orbital along the axis of Vzz holds 0.83 electrons, and the two across it 0.68 each on average. These counts move charge from anions to cations, so they compare only between sites with like neighbours, and to about 0.03 electron. In our tests an imbalance of under 0.2 electron followed the gradient poorly.", "At La1, La2 and Ag, a coarser mesh of k-points may change the gradient by up to a quarter, or by 0.04 × 10²¹ V/m² where it is small.", "The remaining notes are on the crystal's structure and ground state.", "The magnetic order is undecided, since the lowest states are too close to rank with confidence."]}, "run_times": {"this_property": ["r²SCAN single point with electric field gradients, 2 runs (12 atoms, spin-polarised): 25 s (512 k-points) and 37 s (242 k-points) on 16 vCPUs.", "r²SCAN single point (12 atoms, 256 k-points, spin-polarised): 39 s on 16 vCPUs (Intel Xeon).", "Together these used 27 vCPU-minutes."]}}